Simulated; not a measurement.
{"formula": "AgSeF5", "space_group": "Cc", "property": "Seebeck coefficient against doping and temperature", "of": {"carriers": "holes"}, "method": {"name": "Boltzmann equation at a constant relaxation time, on r²SCAN's bands with spin–orbit coupling", "program": "The DFT code and BoltzTraP2 26.3.1", "known_error": "In our only tests with gaps over 1 eV in r²SCAN, on three oxides and TiCoSb, whose gaps reach 2.2 eV, it fell short of all 14 measured coefficients, typically by a third. Our checks add no k-points between the lines that a note describes, so a value can occasionally be off by several times what they show, above all where many bands cross near an edge, as in a supercell."}, "notes": ["Each mass is that of one parabolic band with as many holes and the same conductivity or Seebeck coefficient.", "The values without an axis are for grains of all orientations side by side. In so low a symmetry the axes are the conductivity's principal ones, which are found anew at each doping and temperature.", "While one sign of carrier conducts, the coefficient depends on how the relaxation time changes with energy, and not on its length. The second set of values has scattering in proportion to the density of states, which in doped crystals missed measurements by more, nearly always falling short, and sometimes had the wrong sign.", "Doping only moves the Fermi level in the static crystal's bands, which is crude at 10²¹ per cm³. Phonon drag and polarons are left out, and whether the crystal can be so doped or so heated isn't calculated.", "The remaining notes are on the crystal's structure and ground state.", "r²SCAN puts Cu's and Ag's filled d levels too high, so such a compound's gap is typically 1 to 2 eV too narrow, and can close."], "caution": "Some of these results are doubtful; see the notes after them.", "structure": {"cell": {"a": 7.794, "b": 6.174, "c": 8.667, "beta": 104.75}, "sites": [["Ag", "4a", 0, 0.0406, 0], ["Se", "4a", 0.0019, 0.4643, 0.7516], ["F", "4a", 0.1029, 0.4163, 0.5998], ["F", "4a", 0.0905, 0.2582, 0.2556], ["F", "4a", 0.2174, 0.3666, 0.8802], ["F", "4a", 0.3134, -0.05, 0.082], ["F", "4a", 0.4385, 0.3338, 0.222]], "relaxed_in": "r²SCAN", "starting_structure": "a calculated one from the Alexandria database"}, "values": {"net_doping_per_cm3": [1e+18, 1e+19, 1e+20, 1e+21], "seebeck_coefficient_microvolt_per_K": {"300 K": [806, 607, 408, 206], "600 K": [833, 635, 436, 234], "900 K": [847, 648, 450, 248]}, "seebeck_coefficient_with_scattering_by_density_of_states_microvolt_per_K": {"300 K": [808, 610, 411, 211], "600 K": [839, 641, 442, 241], "900 K": [851, 652, 454, 252]}, "seebeck_coefficient_by_axis_microvolt_per_K": {"best conducting": {"300 K": [812, 614, 415, 212], "600 K": [834, 636, 437, 235], "900 K": [846, 648, 449, 247]}, "second": {"300 K": [793, 594, 396, 193], "600 K": [828, 630, 431, 230], "900 K": [847, 648, 450, 249]}, "third": {"300 K": [787, 588, 390, 190], "600 K": [834, 635, 437, 238], "900 K": [855, 656, 458, 258]}}, "conductivity_over_relaxation_time_1e18_per_ohm_m_s": {"300 K": [0.0018, 0.018, 0.17, 1.7], "600 K": [0.0012, 0.012, 0.12, 1.1], "900 K": [0.00089, 0.0089, 0.089, 0.85]}, "conductivity_over_relaxation_time_by_axis_1e18_per_ohm_m_s": {"best conducting": {"300 K": [0.0036, 0.036, 0.36, 3.5], "600 K": [0.0026, 0.026, 0.26, 2.4], "900 K": [0.0019, 0.019, 0.19, 1.8]}, "second": {"300 K": [0.0012, 0.012, 0.12, 1.1], "600 K": [0.00078, 0.0078, 0.077, 0.73], "900 K": [0.00057, 0.0057, 0.056, 0.54]}, "third": {"300 K": [0.00044, 0.0044, 0.044, 0.4], "600 K": [0.00028, 0.0028, 0.028, 0.27], "900 K": [0.00021, 0.0021, 0.021, 0.2]}}, "fermi_level_below_the_valence_band_top_eV": {"300 K": [-0.2, -0.14, -0.08, -0.01], "600 K": [-0.43, -0.31, -0.19, -0.07], "900 K": [-0.68, -0.5, -0.32, -0.14]}, "conductivity_mass_in_electron_masses": {"300 K": [16, 16, 16, 17], "600 K": [23, 23, 23, 25], "900 K": [32, 32, 32, 33]}, "seebeck_mass_in_electron_masses": {"300 K": [11, 11, 11, 10], "600 K": [6.9, 6.9, 6.9, 6.4], "900 K": [5.1, 5.1, 5.1, 4.8]}, "highest_power_factor_over_relaxation_time_1e10_W_per_m_K2_s": {"300 K": 7.1, "600 K": 6.3, "900 K": 5.2}, "doping_at_that_power_factor_per_cm3": {"300 K": 1e+21, "600 K": 1e+21, "900 K": 1e+21}, "seebeck_coefficient_at_that_power_factor_microvolt_per_K": {"300 K": 206, "600 K": 234, "900 K": 248}, "gap_of_these_bands_eV": 3.93}, "ground_state": {"method": "r²SCAN", "program": "dft", "energy_above_hull_meV_per_atom": 9, "magnetic_order": "none"}, "notes_on_the_results": {"notes": ["The holes are so heavy that they may hop rather than move in bands, which the calculation assumes.", "The bands have a gap of 3.93 eV, against a gap of 4.03 eV without spin–orbit coupling.", "Within 0.3 eV of their top, the valence bands have maxima at the zone-boundary point k = (0.5, 0.5, 0) (one valley, in one spin–orbit branch), at the zone-boundary point k = (0.5, 0.5, 0) (2 valleys, in one spin–orbit branch, 0.01 eV lower), at the zone-boundary point k = (1, 0, −0.5) (one valley, in one spin–orbit branch, 0.04 eV lower), at a point near k = (0.81, 0, −0.29) (2 valleys, in one spin–orbit branch, 0.09 eV lower) and further off at other points. Here k is in the reciprocal axes of the conventional cell. Valleys with a barrier of under 15 meV between them count as one. Where the coupling parts the spins, a valley that is named for a point may lie beside it. Where two bands cross, the interpolation can make the crossing look like a valley.", "The sums count the calculated bands' states within 1.2 eV of the band edges, with BoltzTraP2's limit on the Fermi function's argument (fd._FD_XMAX) set to 60. For the second set, our script finds the mean squared velocity at each energy in bins of 0.005 meV, on up to eight randomly shifted k-meshes.", "BoltzTraP2 interpolated the bands from 1,118 k-points that symmetry leaves distinct, and misses further points near the edges by about 1 meV. The crystal's lattice planes lie up to 8.4 Å apart, so each k-point near a band edge was put on a line of 16 across the zone, at right angles to those planes. As a check, the sums were repeated with lines of half as many, and with a Fourier series that is smoother from one line to the next, each time with other random shifts. That changes the given tables of Seebeck coefficients and conductivities by 3% or less, with a coefficient's size taken as at least 86 μV/K and at most 500.", "The highest power factor is sought among the dopings of 10¹⁷ to 10²¹ per cm³ that give the coefficient the carriers' own sign, and leave the Fermi level within 0.5 eV of the gap. At 300, 600 and 900 K it is still rising at one of those limits.", "The remaining notes are on the crystal's structure and ground state.", "The crystal's relaxation moved far from the starting structure.", "The crystal lies 9 meV per atom above another structure of this formula, one built by analogy with a form of TlTeF₅, in space group Pnma."]}, "run_times": {"this_property": ["r²SCAN+SOC single point with band energies, 2 runs (14 atoms, 48 k-points): 33 s (bands at 61 k-points) and 63 s (bands at 157 k-points) on 16 vCPUs (AMD EPYC).", "r²SCAN+SOC single point with band energies, 4 runs (14 atoms, 48 k-points): from 1.7 min (bands at 234 k-points) to 4.3 min (bands at 235 k-points) on 16 vCPUs (Intel Xeon), summing to 12 min.", "BoltzTraP2, band interpolation and Boltzmann transport, 3 runs (14 atoms, 28 bands): from 37 s to 59 s (both of those: 1,118 irreducible k-points) on 4 vCPUs (AMD EPYC), summing to 2.4 min.", "BoltzTraP2, band interpolation and search for valleys (14 atoms, 28 bands, 186 irreducible k-points): 2 s on 4 vCPUs (Intel Xeon).", "Together these used 3.8 vCPU-hours."]}}